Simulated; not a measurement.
{"formula": "V2O5", "space_group": "Pnma", "property": "surface energy and band edges", "of": {"face": "(1 0 0)", "termination": "O, with VO2 at 1.26 Å beneath it as cut"}, "method": {"name": "r²SCAN+rVV10 on a slab, with HSE06 for the band edges that are marked so", "program": "dft", "known_error": "In our tests on ten faces, ionisation energies were on average 0.4 eV off in HSE06 and 0.8 in r²SCAN, and up to 1.1 and 1.7 too low (MgO), and seven faces' affinities 0.3 and 0.4 eV off on average, and up to 0.9 and 1.2; the surface energy is untested."}, "notes": ["Layers, chains or molecules can stay where the learned potential left them, with forces under the limit, so the outer atoms' moves are unsure.", "The cut isn't flat, but goes round some atoms.", "The cut breaks no bond between nearest neighbours.", "The slab is bare and stoichiometric. A learned potential (PET-OMat) chose its cut and starting positions, from which r²SCAN+rVV10 relaxed it, with its middle held. A reconstruction may have been missed.", "The remaining notes are on the crystal's structure and ground state.", "A crystal with this formula and space group has been made, but this one began from another, predicted structure, and needn't have the same arrangement of atoms.", "In our tests on thirteen oxides of pentavalent V, the gap in r²SCAN was from 13% narrower than the measured one to 30% wider, and more often wider."], "caution": "The crystal's structure or ground state is in some doubt; see the notes after the results.", "values": {"surface_energy_J_per_m2": 0.2, "cleavage_energy_meV_per_A2": 24.7, "ionisation_energy_eV": 8.87, "electron_affinity_eV": 5.97, "ionisation_energy_hse06_eV": 9.63, "electron_affinity_hse06_eV": 5.57, "gap_at_face_eV": 2.9, "tensile_surface_stress_averaged_over_directions_N_per_m": 0.0, "outer_atoms_move_out_from_slab_middle_A": {"O": -0.12}}, "measured": ["Measured on V2O5 (Pmmn): electron affinity 6.46 eV."], "structure": {"cell": {"a": 9.038, "b": 5.846, "c": 7.62}, "sites": [["V", "4c", 0.079, 0.25, 0.1822], ["V", "4c", 0.3211, 0.25, 0.8452], ["O", "4c", 0.192, 0.25, 0.7076], ["O", "4c", 0.2435, 0.25, 1.0592], ["O", "4c", 0.4378, 0.25, 0.4423], ["O", "8d", 0.0757, 0.4958, 0.316]], "relaxed_in": "r²SCAN+rVV10", "starting_structure": "a calculated one from the Materials Project", "slab": {"atoms": 84, "thickness_A": 27.1, "surface_cell": {"a": 5.85, "b": 7.62, "gamma": 90.0}}}, "ground_state": {"method": "r²SCAN+rVV10", "program": "dft", "energy_above_hull_meV_per_atom": 55, "magnetic_order": "none"}, "notes_on_the_results": {"notes": ["The remaining notes are on the crystal's structure and ground state.", "The crystal's relaxation moved far from the starting structure.", "The crystal lies 55 meV per atom above another structure of this formula, one from our own calculations in space group P4/n.", "Another structure of this formula, a measured one (COD 2020756) in space group Pmmn, lies 42 meV per atom below the crystal."]}, "run_times": {"this_property": ["The learned potential PET-OMat, first guess at the structure, which DFT may not use (28 atoms): 13 s on 4 vCPUs (AMD EPYC).", "The learned potential PET-OMat, screening and relaxations of candidate slabs, 4 runs: from 3.9 min (at most 128 atoms, 1 face) to 14 min (at most 128 atoms, 12 faces) on 16 vCPUs, summing to 32 min.", "r²SCAN+rVV10 relaxation in a fixed cell, 6 runs (cell with vacuum): from 19 s (84 atoms, 9 k-points, 4 steps) to 80 s (84 atoms, 6 k-points, 7 steps) on 16 vCPUs, summing to 4.8 min.", "r²SCAN+rVV10 single point, 10 runs: from 10 s (56 atoms, 12 k-points, cell with vacuum) to 96 s (140 atoms, 9 k-points, cell with vacuum) on 16 vCPUs, summing to 5.4 min.", "r²SCAN+rVV10 single point, 2 runs (28 atoms): 17 s (36 k-points) and 25 s (48 k-points) on 4 vCPUs (Intel Xeon).", "r²SCAN+rVV10 single point with band energies, 3 runs (cell with vacuum): from 61 s (84 atoms, 12 k-points, bands at 22 k-points) to 3.6 min (84 atoms, 12 k-points, bands at 18 k-points) on 16 vCPUs, summing to 5.9 min.", "r²SCAN+rVV10 single point with band energies, 2 runs (28 atoms, bands at 1 k-point): 26 s (24 k-points) and 28 s (36 k-points) on 4 vCPUs (Intel Xeon).", "HSE06 single point with band energies (28 atoms, 36 k-points, bands at 2 k-points): 34 s on 16 vCPUs (AMD EPYC).", "HSE06 single point, 3 runs (cell with vacuum): from 81 s (56 atoms, 6 k-points) to 2.9 min (84 atoms, 4 k-points) on 16 vCPUs (Intel Xeon), summing to 6.1 min.", "Together these used 15 vCPU-hours.", "These runs were for 3 cuts of its faces together."]}}